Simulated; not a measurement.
{"formula": "Sr2Zn4Ga3Si", "space_group": "P-4m2", "property": "electric field gradients and quadrupole couplings", "method": {"name": "r²SCAN", "program": "dft", "known_error": "In our tests on 74 crystals, 83 quadrupole couplings of various elements lay typically 10% from the measured ones, and within 25% four times in five, though small ones can be far off."}, "notes": ["The gradients are for atoms at rest. Vzz is the tensor's principal value of largest size. A coupling is the size of eQVzz/h, for the isotope's tabulated quadrupole moment Q (Stone, IAEA, INDC(NDS)-0833, 2021). A site's number counts its element's sites in the structure's order."], "caution": "Some of these results are doubtful; see the notes after them.", "structure": {"cell": {"a": 4.304, "c": 10.733}, "sites": [["Sr", "2g", 0, 0.5, 0.2515], ["Zn", "1a", 0, 0, 0], ["Zn", "1b", 0.5, 0.5, 0], ["Zn", "2g", 0, 0.5, 0.6314], ["Ga", "1c", 0.5, 0.5, 0.5], ["Ga", "2g", 0, 0.5, 0.868], ["Si", "1d", 0, 0, 0.5]], "relaxed_in": "r²SCAN", "starting_structure": "a calculated one from the Alexandria database"}, "values": {"sites": {"Sr": {"Vzz_1e21_V_per_m2": 2.19, "asymmetry": 0.53, "isotope": "87Sr", "quadrupole_coupling_size_MHz": 16.1, "highest_NQR_line_MHz": 2.62}, "Zn1": {"Vzz_1e21_V_per_m2": -2.47, "asymmetry": 0.0, "isotope": "67Zn", "quadrupole_coupling_size_MHz": 7.29, "highest_NQR_line_MHz": 2.19}, "Zn2": {"Vzz_1e21_V_per_m2": -2.0, "asymmetry": 0.0, "isotope": "67Zn", "quadrupole_coupling_size_MHz": 5.91, "highest_NQR_line_MHz": 1.77}, "Zn3": {"Vzz_1e21_V_per_m2": -1.1, "asymmetry": 0.18, "isotope": "67Zn", "quadrupole_coupling_size_MHz": 3.25, "highest_NQR_line_MHz": 0.97}, "Ga1": {"Vzz_1e21_V_per_m2": -7.77, "asymmetry": 0.0, "Vzz_axis": "along c", "isotope": "69Ga", "quadrupole_coupling_size_MHz": 32.1, "highest_NQR_line_MHz": 16.1}, "Ga2": {"Vzz_1e21_V_per_m2": -0.24, "asymmetry": 0.49, "Vzz_axis": "along c (towards a neighbouring Zn)", "isotope": "69Ga", "quadrupole_coupling_size_MHz": 0.988, "highest_NQR_line_MHz": 0.514}, "Si": {"Vzz_1e21_V_per_m2": -3.37, "asymmetry": 0.0}}}, "ground_state": {"method": "r²SCAN", "program": "dft", "energy_above_hull_meV_per_atom": 54, "magnetic_order": "none"}, "notes_on_the_results": {"notes": ["At Ga2, a coarser mesh of k-points changes the gradient by 25%.", "By Löwdin's projections, Ga1's p orbital along the axis of Vzz holds 1.03 electrons, and the two across it 0.75 each on average; Ga2's p orbital along the axis of Vzz holds 1.01 electrons, and the two across it 0.99 each on average. These counts move charge from anions to cations, so they compare only between sites with like neighbours, and to about 0.03 electron. In our tests such counts followed large changes of a gradient, but not always those of about 10%.", "At Sr, Zn1, Zn2, Zn3 and Si, a coarser mesh of k-points may change the gradient by up to a quarter, or by 0.04 × 10²¹ V/m² where it is small."]}, "run_times": {"this_property": ["r²SCAN single point with electric field gradients, 2 runs (10 atoms): 18 s (968 k-points) and 23 s (1,960 k-points) on 16 vCPUs (AMD EPYC).", "r²SCAN single point (10 atoms, 432 k-points): 38 s on 4 vCPUs (AMD EPYC).", "Together these used 13 vCPU-minutes."]}}